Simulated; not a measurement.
{"subject": "A step of wet etching: the Si–N bond of Si(OH)₃–NHSiF₃, attacked in water by H₃O⁺ (hydrolysis), with 3 further water molecules", "context": "The cluster is a free molecule that stands for one site of silicon nitride, with no lattice to hold it. The etchant is met in acid baths. Clusters and etchants are crossed systematically, so this needn't be a workable etch, and one step's rate isn't a film's etch rate.", "cluster_smiles": "O[Si:1](O)(O)[NH:2][Si](F)(F)F", "etchant_smiles": "[OH3+:3]", "numbered_atoms": "1 is the centre, 2 leaves it, and 3 or an atom like it attacks. Protons on N, O, S and halogens are free to move, so the names are of the starting forms.", "total_charge": 1, "method": {"search": "A learned potential (OrbMol-v2), with a correction for the solvent that we fitted to DFT, searched at random for the complexes, intermediates and saddles, with protons passing directly or by way of the other molecules. It kept only paths on which the named etchant breaks the named bond, though a water may bind the centre too, and which leave the cluster's other bonds whole. So an attack by another of the molecules, on another bond or on a capping group may be faster. Most of that search ran on a quicker network that we taught to copy the potential, which then refined the lowest. All structures are closed shells, so no path by way of radicals, or of the solid's own electrons and holes, was searched.", "structures_and_vibrations": "B3LYP-D4 in PySCF, in a C-PCM continuum of water with SMD's radii (but at least 2 Å for metals), then converged the lowest candidates, followed each saddle downhill to both its ends by relaxations in short steps, and gave the vibrations, by differences of its forces. Its basis is def2-SVP on H to F, and def2-TZVP on heavier atoms without the main groups' f functions, with diffuse functions on N, chalcogens and halogens. Every structure, vibration and energy here is from DFT or beyond. ", "energies": "Final energies are single points by PySCF, in the def2-TZVPD basis with density fitting, in SMD's continuum of water at 25 °C, with SMD18's radii for Br and I and at least 2 Å for each metal. Elements past Kr have def2's scalar-relativistic core potentials, and there is no other relativity, no spin–orbit coupling and no counterpoise correction. The second continuum is C-PCM, with 1.2 times the van der Waals radii (1.32 Å for H, and at least 2.4 Å for metals) and no surface tensions. The values in a vacuum are on the same structures. There most ions with two or more negative charges don't bind their last electrons, which only the basis holds in. CCSD(T) is a composite estimate of its basis limit in a vacuum, with ωB97M-V's solvation energy added: Hartree–Fock in quadruple zeta, MP2's correlation extrapolated from triple and quadruple zeta (both by PySCF), and Psi4's DLPNO-CCSD(T) less its local MP2 in triple zeta, with its normal cut-offs, but for a tight one on pairs and looser ones on triples. The bases are jun-cc-pV(n+d)Z for H, B to F and Al to Cl, cc-pwCVnZ for the d block, and aug-cc-pwCVnZ less its highest diffuse shell for the heavier p block, with core potentials from Cu on. The d block's outer cores and the heavier p block's d shells are correlated, and other cores are frozen. On 14 small reactions of ours, the local approximation was 0.014 eV (0.6% of their mean size) from canonical CCSD(T) on average, and at most 0.04 eV (3%), and bound every complex a little too weakly.", "charges_and_bond_orders": "Charges, Wiberg's bond orders (both in intrinsic atomic orbitals) and frontier levels are ωB97M-V's in SMD. Atoms are numbered by their lines in that point's own structure, and angles are in degrees.", "free_energies": "A free energy adds to each method's energy the zero-point and thermal terms of a rigid rotor and harmonic oscillator, with Grimme's free-rotor entropy for soft modes, at 1 mol/L. Each state is the lowest arrangement that was found for it, with no symmetry number or entropy of conformers, so values are for one bond. Changes of conformer and of hydrogen bonds, the moves of protons away from an intermediate's centre or within the reactants' and products' complexes, and a metal's uptake of water are all taken to be fast.", "barriers_and_rates": "The barrier is the largest rise in free energy along the path, from the separate reactants, their complex, or any intermediate that is reached before that rise's top. B3LYP-D4, with estimated thermal terms, judges which minima off the path are so reached. But where such a minimum seemed deep enough to raise the barrier, and its way in lay within about 30 kJ/mol of that top, ωB97M-V at 25 °C settles it for all methods. Every method's barrier is along the path that is lowest by ωB97M-V, which needn't be its own lowest. Rates are Eyring's, with no tunnelling or recrossing. The continuum is that of pure water at 25 °C at every temperature, which is a rough stand-in for a hot or concentrated bath, and its own entropy is counted in the energy. Bringing molecules together costs a gas's entropy here, so a barrier from the separate reactants probably grows too fast with temperature, by roughly 15 kJ/mol in 100 K, and these rates give no reliable activation energy."}, "known_errors": "These calculations missed their check against measurements, in every method. On 31 measured rates of molecules in water, ωB97M-V's barriers are 13 kJ/mol (17%) off on average, which is over a hundredfold in rate. It orders 49 of 53 clearly different pairs of molecules' rates rightly, but its differences are about as far off as the measured ones are large. Against 19 etch rates of Si, Ge and their compounds, each taken as one site's barrier, it's 27 kJ/mol (30%) off, and orders only 16 of 21 clear pairs rightly, so it doesn't predict selectivities. Its 22 activation energies are 30 kJ/mol (51%) too low on average. No molecule tested an oxidation, fluoride's attack on Si, or any bond of Si or Ge but Si–O, and nothing tested HfO₂, ZrO₂, a low-k film or any III–V compound but AlN. For Si–N bonds, ωB97M-V's barriers are 38 kJ/mol (40%) too low on average against six etch rates of silicon nitride, and they wrongly make it faster than silica in dilute HF. H₃O⁺ has to stay beside the bond, and one of its own few waters attacks, so its barrier is probably higher than in a bath. Water's own path also runs in such a bath, so a barrier above water's doesn't mean that this etchant slows the step. In our own tests, three new searches in place of the one, with an earlier and less thorough way of following them up, moved 102 barriers by 4 kJ/mol (6%) on average, 13 of them by over 10, and by at most 26. Converging and vibrating the structures again in a triple-zeta basis on every atom moved 21 smaller cases' barriers by 1.2 kJ/mol (1.4%) on average, and by at most 4. The forces leave out the grid's response. Adding it, on a finer grid, moved 34 structures' free energies by 0.3 kJ/mol on average (0.4% of a typical barrier), and by at most 3.", "separate_reactants": {"about": "The zero of every level is the cluster alone at 1 mol/L, and the etchant together with its waters at 1 mol/L, each in the continuum.", "cluster": {"centre": "Si2", "centre's_charge": 1.94, "centre's_neighbours": [{"atoms": "Si2–N5", "group": "NH(Si), which leaves", "length_ang": 1.722, "bond_order": 0.71, "charge": -1.24, "hydrogen_bonds_accepted": 0}, {"atoms": "Si2–O1", "group": "OH", "length_ang": 1.631, "bond_order": 0.76, "charge": -0.91, "hydrogen_bonds_accepted": 0, "angle_from_the_leaving_atom": 108}, {"atoms": "Si2–O3", "group": "OH", "length_ang": 1.636, "bond_order": 0.76, "charge": -0.91, "hydrogen_bonds_accepted": 0, "angle_from_the_leaving_atom": 115}, {"atoms": "Si2–O4", "group": "OH", "length_ang": 1.636, "bond_order": 0.74, "charge": -0.91, "hydrogen_bonds_accepted": 0, "angle_from_the_leaving_atom": 101}], "highest_filled_eV": -10.99, "lowest_empty_eV": 0.519}, "etchant_with_its_waters": {"molecules": "H₃O⁺ + 3 H₂O", "highest_filled_eV": -12.24, "imaginary_modes_counted_as_real_per_cm": ["30i"]}}, "mechanism": "associative: the centre takes a new group, and the bond breaks afterwards", "lowest_path_found": [{"point": "the reactants' complex", "molecules": "Si₂H₄NO₃F₃ + H₃O⁺ + 3 H₂O", "energy_without_thermal_terms_by_ωB97M-V_kJ_per_mol": -39.4, "centre": "Si2", "centre's_charge": 1.93, "centre's_neighbours": [{"atoms": "Si2–N5", "group": "NH(Si), which leaves", "length_ang": 1.724, "bond_order": 0.72, "charge": -1.24, "hydrogen_bonds_accepted": 0}, {"atoms": "Si2–O1", "group": "OH", "length_ang": 1.615, "bond_order": 0.8, "charge": -0.92, "hydrogen_bonds_accepted": 0, "angle_from_the_leaving_atom": 104}, {"atoms": "Si2–O3", "group": "OH", "length_ang": 1.644, "bond_order": 0.73, "charge": -0.88, "hydrogen_bonds_accepted": 1, "angle_from_the_leaving_atom": 111}, {"atoms": "Si2–O4", "group": "OH", "length_ang": 1.641, "bond_order": 0.72, "charge": -0.88, "hydrogen_bonds_accepted": 1, "angle_from_the_leaving_atom": 113}]}, {"point": "saddle 1", "what": "Between the two ends of its descents, Si2–O13 forms.", "unstable_mode_per_cm": "49i", "that_mode_mostly_changes": ["Si2–O13"], "free_energy_at_25_C_kJ_per_mol": {"ωB97M-V": 81.0, "PBE0-D3(BJ)": 82.1, "r²SCAN-D4": 77.6, "LC-ωPBE-D3(BJ)": 86.6, "ωB97M-V in C-PCM": 75.7}, "energy_without_thermal_terms_by_ωB97M-V_kJ_per_mol": 12.5, "centre": "Si2", "centre's_charge": 1.91, "centre's_neighbours": [{"atoms": "Si2–N5", "group": "NH₂(Si), which leaves", "length_ang": 1.88, "bond_order": 0.49, "charge": -1.01, "hydrogen_bonds_accepted": 0}, {"atoms": "Si2–O1", "group": "OH", "length_ang": 1.604, "bond_order": 0.83, "charge": -0.92, "hydrogen_bonds_accepted": 0, "angle_from_the_leaving_atom": 106}, {"atoms": "Si2–O3", "group": "OH", "length_ang": 1.622, "bond_order": 0.79, "charge": -0.9, "hydrogen_bonds_accepted": 0, "angle_from_the_leaving_atom": 98}, {"atoms": "Si2–O4", "group": "OH", "length_ang": 1.611, "bond_order": 0.8, "charge": -0.91, "hydrogen_bonds_accepted": 0, "angle_from_the_leaving_atom": 96}, {"atoms": "Si2–O13", "group": "OH₂", "length_ang": 2.77, "bond_order": 0.08, "charge": -0.78, "hydrogen_bonds_accepted": 0, "angle_from_the_leaving_atom": 169}]}, {"point": "intermediate 1", "what": "an adduct", "molecules": "Si₂H₇NO₄F₃⁺ + 3 H₂O", "free_energy_at_25_C_kJ_per_mol": {"ωB97M-V": 53.6, "PBE0-D3(BJ)": 57.7, "r²SCAN-D4": 50.4, "LC-ωPBE-D3(BJ)": 58.9, "ωB97M-V in C-PCM": 52.6}, "energy_without_thermal_terms_by_ωB97M-V_kJ_per_mol": -29.0, "centre": "Si2", "centre's_charge": 1.88, "centre's_neighbours": [{"atoms": "Si2–N5", "group": "NH₂(Si), which leaves", "length_ang": 2.025, "bond_order": 0.37, "charge": -0.98, "hydrogen_bonds_accepted": 0}, {"atoms": "Si2–O1", "group": "OH", "length_ang": 1.658, "bond_order": 0.7, "charge": -0.89, "hydrogen_bonds_accepted": 0, "angle_from_the_leaving_atom": 84}, {"atoms": "Si2–O3", "group": "OH", "length_ang": 1.649, "bond_order": 0.73, "charge": -0.91, "hydrogen_bonds_accepted": 0, "angle_from_the_leaving_atom": 87}, {"atoms": "Si2–O4", "group": "OH", "length_ang": 1.637, "bond_order": 0.77, "charge": -0.93, "hydrogen_bonds_accepted": 0, "angle_from_the_leaving_atom": 88}, {"atoms": "Si2–O13", "group": "OH₂", "length_ang": 1.839, "bond_order": 0.46, "charge": -0.71, "hydrogen_bonds_accepted": 0, "angle_from_the_leaving_atom": 175}]}, {"point": "saddle 2", "what": "Between the two ends of its descents, Si2–N5 breaks and H22 moves from O11 to O13.", "unstable_mode_per_cm": "488i", "that_mode_mostly_changes": ["O13–H22", "O11–H22"], "free_energy_at_25_C_kJ_per_mol": {"ωB97M-V": 53.8, "PBE0-D3(BJ)": 53.7, "r²SCAN-D4": 45.9, "LC-ωPBE-D3(BJ)": 57.4, "ωB97M-V in C-PCM": 50.6}, "energy_without_thermal_terms_by_ωB97M-V_kJ_per_mol": -12.0, "centre": "Si2", "centre's_charge": 1.9, "centre's_neighbours": [{"atoms": "Si2–N5", "group": "NH₂(Si), which leaves", "length_ang": 2.268, "bond_order": 0.25, "charge": -1.0, "hydrogen_bonds_accepted": 0}, {"atoms": "Si2–O1", "group": "OH", "length_ang": 1.641, "bond_order": 0.76, "charge": -0.92, "hydrogen_bonds_accepted": 0, "angle_from_the_leaving_atom": 82}, {"atoms": "Si2–O3", "group": "OH", "length_ang": 1.652, "bond_order": 0.72, "charge": -0.87, "hydrogen_bonds_accepted": 1, "angle_from_the_leaving_atom": 87}, {"atoms": "Si2–O4", "group": "OH", "length_ang": 1.652, "bond_order": 0.71, "charge": -0.89, "hydrogen_bonds_accepted": 0, "angle_from_the_leaving_atom": 79}, {"atoms": "Si2–O11", "group": "OH₂", "length_ang": 1.736, "bond_order": 0.57, "charge": -0.78, "hydrogen_bonds_accepted": 0, "angle_from_the_leaving_atom": 176}], "other_changing_bonds": [{"atoms": "O11–H22", "length_ang": 1.195, "bond_order": 0.42}, {"atoms": "O13–H22", "length_ang": 1.216, "bond_order": 0.41}]}, {"point": "the products' complex", "molecules": "SiH₄O₄ + SiH₂NF₃ + H₃O⁺ + 2 H₂O", "energy_without_thermal_terms_by_ωB97M-V_kJ_per_mol": -61.1, "centre": "Si2", "centre's_charge": 1.96, "centre's_neighbours": [{"atoms": "Si2–N5", "group": "NH₂(Si), which leaves", "length_ang": 3.651, "bond_order": 0, "charge": -1.03, "hydrogen_bonds_accepted": 1}, {"atoms": "Si2–O1", "group": "OH", "length_ang": 1.642, "bond_order": 0.72, "charge": -0.89, "hydrogen_bonds_accepted": 1}, {"atoms": "Si2–O3", "group": "OH", "length_ang": 1.632, "bond_order": 0.77, "charge": -0.91, "hydrogen_bonds_accepted": 0}, {"atoms": "Si2–O4", "group": "OH", "length_ang": 1.636, "bond_order": 0.73, "charge": -0.9, "hydrogen_bonds_accepted": 1}, {"atoms": "Si2–O13", "group": "OH", "length_ang": 1.623, "bond_order": 0.76, "charge": -0.91, "hydrogen_bonds_accepted": 0}]}], "barrier": {"range_over_the_methods_kJ_per_mol": 10.9, "that_range_as_percent_of_ωB97M-V's_barrier": 13, "by_ωB97M-V_it_runs": "from the separate reactants to saddle 1", "its_parts_by_ωB97M-V_kJ_per_mol": {"energy_in_a_vacuum": -30.9, "the_continuum": 43.4, "zero_point_energy": 12.2, "thermal_enthalpy": -2.1, "minus_T_times_entropy": 58.4}, "the_same_rise_by_the_structures'_B3LYP-D4_kJ_per_mol": 82.6}, "rates": [{"celsius": 25, "barrier_by_ωB97M-V_kJ_per_mol": 81.0, "log10_of_the_rate_per_second_with_1_mol_per_L_of_etchant": {"ωB97M-V": -1.4, "PBE0-D3(BJ)": -1.6, "r²SCAN-D4": -0.8, "LC-ωPBE-D3(BJ)": -2.4, "ωB97M-V in C-PCM": -0.5}, "log10_of_the_dilute_rate_constant_from_the_separate_reactants_by_ωB97M-V_L_per_mol_s": -1.4}, {"celsius": 80, "barrier_by_ωB97M-V_kJ_per_mol": 91.6, "log10_of_the_rate_per_second_with_1_mol_per_L_of_etchant": {"ωB97M-V": -0.7, "PBE0-D3(BJ)": -0.8, "r²SCAN-D4": -0.2, "LC-ωPBE-D3(BJ)": -1.5, "ωB97M-V in C-PCM": 0.1}}, {"celsius": 160, "barrier_by_ωB97M-V_kJ_per_mol": 106.9, "log10_of_the_rate_per_second_with_1_mol_per_L_of_etchant": {"ωB97M-V": 0.1, "PBE0-D3(BJ)": -0.1, "r²SCAN-D4": 0.5, "LC-ωPBE-D3(BJ)": -0.6, "ωB97M-V in C-PCM": 0.7}}], "net_reaction": {"about": "That bond's reaction with the neutral reagent, between separate molecules in the continuum with no explicit water, each at 1 mol/L but for water, which is pure. Against eight measured equilibria, ωB97M-V's net reactions are 28 kJ/mol (109%) too favourable for the four in which HF replaces a borate's OH, and 6 (47%) off on average for the rest.", "smiles": "O + O[Si](O)(O)N[Si](F)(F)F >> N[Si](F)(F)F + O[Si](O)(O)O", "free_energy_at_25_C_kJ_per_mol": {"ωB97M-V": -44.6, "PBE0-D3(BJ)": -42.9, "r²SCAN-D4": -46.8, "LC-ωPBE-D3(BJ)": -42.2, "CCSD(T)": -44.0, "ωB97M-V in C-PCM": -47.5}, "energy_without_thermal_terms_by_ωB97M-V_kJ_per_mol": -26.2}, "other_saddles_or_held_points": {"about": "These are the structures' own B3LYP-D4 energies, with no thermal terms, above the reactants' complex. None is on the paths above.", "list": [{"between": ["the products' complex", "a side reaction's product"], "is_a_saddle": true, "energy_kJ_per_mol": 40.6, "changing_bonds_ang": ["O–Si 2.59", "Si–N 2.26"]}, {"between": ["the reactants' complex", "an adduct"], "is_a_saddle": true, "energy_kJ_per_mol": 48.4, "changing_bonds_ang": ["Si–O 2.33"]}, {"between": ["the reactants' complex", "an adduct"], "is_a_saddle": true, "energy_kJ_per_mol": 51.3, "changing_bonds_ang": ["Si–O 2.36"]}, {"between": ["intermediate 1", "an adduct"], "is_a_saddle": true, "energy_kJ_per_mol": 76.3, "changing_bonds_ang": ["N–H 1.38", "O–H 1.17"]}, {"between": ["the reactants' complex", "a side reaction's product"], "is_a_saddle": true, "energy_kJ_per_mol": 85.8, "changing_bonds_ang": ["Si–O 2.84", "O–Si 2.89"]}, {"between": ["intermediate 1", "an adduct"], "is_a_saddle": true, "energy_kJ_per_mol": 90.3, "changing_bonds_ang": ["O–H 1.43", "N–H 1.87", "O–H 1.06"]}]}, "starts_in_the_search": 8867, "series": ["Si(OH)₃ bound to N, in which what changes is the group that leaves", "Si(OH)₃–NHSiF₃ with each etchant"], "structures_ang": {"the separate cluster": ["O -2.214 -0.856 0.028", "Si -0.691 -0.526 0.511", "O -0.773 -0.375 2.138", "O 0.440 -1.610 0.039", "N -0.177 0.887 -0.328", "Si 1.222 1.124 -1.213", "F 1.352 0.213 -2.513", "F 2.561 0.841 -0.400", "F 1.304 2.630 -1.719", "H -2.801 -1.369 0.605", "H 0.039 -0.198 2.639", "H 0.555 -2.449 0.509", "H -0.816 1.686 -0.296"], "the reactants' complex": ["O 1.097 -0.003 0.738", "Si 0.715 0.712 -0.659", "O 0.135 -0.292 -1.825", "O -0.495 1.790 -0.401", "N 2.189 1.460 -1.147", "Si 3.684 1.388 -0.400", "F 4.260 -0.088 -0.241", "F 3.714 1.983 1.077", "F 4.760 2.208 -1.235", "O -0.245 -2.134 1.738", "O -2.467 1.272 1.458", "O -2.451 -1.258 -1.602", "O -2.583 -1.219 0.942", "H 0.613 -0.787 1.100", "H 0.744 -0.904 -2.269", "H -0.896 2.256 -1.151", "H 2.151 2.033 -1.994", "H 0.013 -2.987 1.350", "H -0.151 -2.247 2.699", "H -2.559 -0.216 1.196", "H -2.161 1.467 2.358", "H -1.739 1.563 0.860", "H -1.531 -0.958 -1.793", "H -2.521 -2.148 -1.984", "H -2.555 -1.270 -0.091", "H -1.722 -1.622 1.276"], "saddle 1": ["O 0.980 -1.524 -0.452", "Si 0.610 -0.404 0.634", "O 1.307 -0.648 2.078", "O 0.331 1.103 0.136", "N -1.166 -0.760 1.140", "Si -2.093 0.564 1.834", "F -1.213 1.424 2.813", "F -3.299 -0.035 2.653", "F -2.667 1.459 0.677", "O -0.356 -1.601 -2.707", "O 2.290 2.723 -0.684", "O -2.612 -1.526 -1.087", "O 3.270 0.325 0.384", "H 0.537 -1.525 -1.356", "H 2.259 -0.448 2.098", "H 1.033 1.729 -0.189", "H -1.171 -1.577 1.774", "H -0.285 -0.807 -3.259", "H -1.702 -1.097 0.279", "H -1.249 -1.556 -2.297", "H 2.322 2.931 -1.632", "H 2.369 3.576 -0.228", "H -3.318 -0.897 -1.312", "H -3.061 -2.381 -0.976", "H 3.688 -0.247 -0.277", "H 3.193 1.202 -0.045"], "intermediate 1": ["O 1.933 0.480 -0.374", "Si 0.432 -0.188 -0.595", "O -0.377 0.067 -2.010", "O -0.086 -1.351 0.433", "N 1.467 -1.627 -1.574", "Si 2.900 -1.027 -2.363", "F 4.141 -0.950 -1.392", "F 3.306 -2.061 -3.498", "F 2.665 0.339 -3.117", "O -1.857 -0.591 2.389", "O -3.011 1.083 0.445", "O 0.108 1.295 2.765", "O -0.394 1.221 0.250", "H 2.007 1.394 -0.063", "H -0.949 0.845 -2.075", "H -0.717 -1.111 1.155", "H 1.712 -2.343 -0.876", "H -2.495 -0.082 1.845", "H -2.377 -1.242 2.885", "H 0.838 -2.103 -2.236", "H -3.470 1.913 0.655", "H -3.492 0.705 -0.310", "H -0.142 2.107 3.232", "H -0.605 0.644 2.955", "H -1.402 1.226 0.241", "H -0.136 1.357 1.233"], "saddle 2": ["O 1.153 -0.959 -1.193", "Si 0.072 -0.047 -0.361", "O -1.392 -0.709 0.022", "O 0.128 1.602 -0.452", "N -0.744 0.289 -2.451", "Si 0.069 1.589 -3.229", "F 1.619 1.643 -2.927", "F -0.605 2.980 -2.892", "F -0.020 1.442 -4.812", "O -2.694 -0.209 2.439", "O 0.765 -0.213 1.222", "O 2.746 -1.964 0.890", "O -0.300 0.312 3.318", "H 1.835 -1.412 -0.654", "H -2.064 -0.840 -0.661", "H 0.638 2.056 0.236", "H -0.655 -0.603 -2.951", "H -1.750 0.487 -2.383", "H -3.094 -1.016 2.801", "H -2.342 -0.463 1.555", "H 1.508 -0.865 1.322", "H 0.258 0.068 2.266", "H 3.665 -1.695 1.046", "H 2.685 -2.883 1.199", "H -1.280 0.152 3.119", "H -0.203 1.256 3.532"], "the products' complex": ["O -0.717 -2.311 -0.694", "Si 0.139 -1.200 -1.546", "O 0.060 -1.655 -3.111", "O 1.663 -1.196 -0.948", "N 1.635 1.193 0.771", "Si 1.357 2.469 -0.305", "F -0.145 2.987 -0.344", "F 1.813 2.211 -1.804", "F 2.185 3.740 0.190", "O -2.457 0.878 0.347", "O -0.560 -2.147 2.057", "O -0.585 0.382 2.121", "O -0.369 0.324 -1.314", "H -1.553 -2.659 -1.042", "H 0.356 -1.043 -3.802", "H 2.223 -1.982 -1.033", "H 2.345 1.379 1.483", "H 1.822 0.280 0.332", "H -2.831 1.774 0.315", "H -3.218 0.275 0.372", "H -0.608 -2.340 1.092", "H -0.536 -0.661 2.134", "H -1.356 0.616 1.511", "H 0.256 0.719 1.652", "H -1.190 0.511 -0.799", "H 0.271 -2.544 2.365"]}, "run_times": ["search by a learned potential (OrbMol-v2) plus a model of solvation (26 atoms): 655 s on 32 vCPUs (Intel Xeon).", "convergence of saddles, with the descents to their ends, by B3LYP-D4 in C-PCM water, in PySCF, 8 runs (26 atoms): 485 to 1,317 s each on 8 vCPUs (AMD EPYC, Intel Xeon).", "relaxation of the lowest candidates by B3LYP-D4 in C-PCM water, in PySCF, 3 runs (26 atoms): 330 to 616 s each on 8 vCPUs (AMD EPYC).", "vibrations by B3LYP-D4 in C-PCM water, in PySCF, 6 runs (13 to 26 atoms): 171 to 1,162 s each on 16 vCPUs (AMD EPYC, Intel Xeon).", "def2-TZVPD single points in PySCF, in four functionals in SMD water, and in ωB97M-V also in C-PCM and a vacuum, 8 runs (26 atoms): 481 to 791 s each on 8 vCPUs (AMD EPYC, Intel Xeon).", "search by a learned potential (OrbMol-v2) plus a model of solvation, 2 runs (13 atoms): 114 to 310 s each on 16 vCPUs (AMD EPYC).", "relaxation of the lowest candidates by B3LYP-D4 in C-PCM water, in PySCF, 5 runs (3 to 13 atoms): 17 to 199 s each on 4 vCPUs (AMD EPYC).", "vibrations by B3LYP-D4 in C-PCM water, in PySCF, 4 runs (3 to 13 atoms): 7 to 149 s each on 4 vCPUs (AMD EPYC, Intel Xeon).", "search by a learned potential (OrbMol-v2) plus a model of solvation, 3 runs (3 to 9 atoms): 10 to 208 s each on 4 vCPUs (AMD EPYC).", "def2-TZVPD single points in PySCF, in four functionals in SMD water, and in ωB97M-V also in C-PCM and a vacuum, 5 runs (3 to 13 atoms): 18 to 250 s each on 4 vCPUs (AMD EPYC, Intel Xeon)."]}